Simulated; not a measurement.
{"material": "amorphous Sb₁₇Te₈₃", "nominal_atomic_percent": {"Sb": 17.0, "Te": 83.0}, "how_its_cells_were_made": "A learned potential (a NEP) cooled 6 melts of about 100 atoms (starting temperature 1200 K) at 0.7 to 6.3 K/ps, under 0.3 GPa, and another, PET-MAD, annealed them. VASP, in r²SCAN+rVV10 without spin, then relaxed each glass's atoms and volume at 0 K. The melts were cooled under a load, which was chosen to bring six trial glasses near their measured densities. So fast a quench leaves more disorder than a real glass has, and the composition may really crystallise or unmix.", "remarks": ["Some of these results are doubtful; see the notes after them."], "cells": 5, "density": {"method": "The volume that VASP's r²SCAN+rVV10 gave after the learned potential's quench.", "known_error": "It was about 4% under the measured density in 32 chalcogenide glasses and films.", "g_per_cm3": 5.82}, "thermal_conductivity": {"method": "Calculated by the harmonic theory of Allen and Feldman, in r²SCAN+rVV10 without spin, by our plane-wave PAW DFT code. That relaxed each cell's atoms again at its volume, to 0.003 eV/Å, and found its force constants by perturbation theory, at 300 eV and Γ. They were interpolated to 4×4×4 wavevectors, with the long-ranged forces of the Born charges. Those forces are left out in cells 1, 2, 4 and 5, and the levels there are smeared by 0.05 eV. A mode's diffusivity sums its couplings to the others by the heat flux, and we gave that sum's delta function a Gaussian's standard deviation of 0.24 to 0.27 meV, which is four spacings of the lower half of the modes. The modes have Bose–Einstein statistics, and the structure is frozen at every temperature. Anharmonicity, the long free paths of sound waves, any electrons' heat and a film's interfaces are left out.", "known_error": "It usually reads low, and it failed its check on changes. For about 35 chalcogenide glasses and films at room temperature, it gave a median of about 0.75 of the measured value, and 0.6 to 1.15 for eight in ten. Most bulk selenides read about 0.7, as did Ge₂Sb₂Te₅, the best-measured film, while one laboratory's films and two Te-rich glasses mostly read high. It followed the changes among bulk Ge–Ga–Se glasses, but among like tellurides it did worse than assuming none. Other temperatures are unchecked, and many such glasses soften or crystallise below 600 K.", "numerical_tests": "In tests on about ten chalcogenide cells, another k-point moved the value at 300 K by up to 4%, and the recommended 500 eV by about 1% at most. Leaving out the Born charges' forces lowered it by 2 to 6%. VASP's force constants, with our own sum, gave 7% more in one cell. Twice the atoms moved GeSe₂'s by −1 ± 3%.", "cautions": ["Some of these results are doubtful; see the notes after them."], "at_300_k_w_per_m_k": 0.153, "its_standard_error_over_the_cells": 0.006, "by_cell_at_300_k_w_per_m_k": {"1": 0.16, "2": 0.137, "3": 0.172, "4": 0.145, "5": 0.151}, "thermal_diffusivity_at_300_k_mm2_per_s": 0.136, "by_temperature_w_per_m_k": {"100 K": 0.144, "150 K": 0.149, "200 K": 0.151, "250 K": 0.152, "300 K": 0.153, "400 K": 0.153, "500 K": 0.154, "600 K": 0.154}, "notes_on_the_results": {"cautions": ["In cells 1, 3 and 4, some interpolated modes away from Γ are imaginary, and are left out.", "Cell 2: Its response to a field was very uneven, or off by over 10% by the program's estimate, so it was run again without the field."]}}, "minimum_thermal_conductivity": {"method": "Cahill and Pohl's formula, for comparison, with the speeds of sound from Voigt's averages of VASP's r²SCAN+rVV10 elastic constants. For those a learned potential proposed how the ions follow a strain.", "known_error": "It reads high. For about 35 chalcogenides, the value at 300 K was a median 1.3 times the measured one, and 1.1 to 2.1 for eight in ten. Such cells' Young's moduli average about 14% under the measured ones, so the speeds are probably a little low.", "longitudinal_and_transverse_speeds_km_per_s": [2.18, 1.16], "at_300_k_w_per_m_k": 0.23, "at_high_temperature_w_per_m_k": 0.23}, "thermodynamics": {"method": "Our harmonic sums over the same r²SCAN+rVV10 modes of our DFT code, at constant volume.", "known_error": "They weren't checked against measurements. They leave out anharmonicity, expansion, the glass transition and the configurational entropy.", "heat_capacity_j_per_g_k": {"100 K": 0.17, "150 K": 0.184, "200 K": 0.189, "250 K": 0.192, "300 K": 0.193, "400 K": 0.195, "500 K": 0.196, "600 K": 0.196}, "vibrational_entropy_at_300_k_j_per_k_and_mole_of_atoms": 51.8, "zero_point_energy_mev_per_atom": 16.0}, "vibrations": {"method": "Our sums over the same harmonic r²SCAN+rVV10 modes and Allen–Feldman diffusivities of our DFT code, with the cells pooled. A participation ratio is 1 where all atoms share a mode's energy equally.", "known_error": "They weren't checked against measurements. In four cells of various glasses, VASP's wavenumbers agreed within about 5 cm⁻¹ (root mean square). So small a cell describes the lowest band poorly, and overstates a localised mode's participation ratio.", "columns": ["per cent of the modes", "their mean diffusivity in mm²/s", "per cent of the conductivity at 300 K", "their mean participation ratio at Γ", "per cent of the infrared intensity at Γ, by the Born charges of cell 3"], "by_wavenumber_per_cm": {"0 to 20": [4.3, 0.485, 15.6, 0.44, 3.1], "20 to 40": [14.0, 0.262, 27.5, 0.53, 6.9], "40 to 60": [17.4, 0.177, 23.0, 0.5, 12.9], "60 to 80": [16.6, 0.123, 15.1, 0.44, 18.6], "80 to 100": [11.4, 0.08, 6.8, 0.29, 14.6], "100 to 120": [8.1, 0.059, 3.5, 0.2, 18.9], "120 to 140": [9.6, 0.055, 3.9, 0.24, 13.4], "140 to 160": [11.4, 0.046, 3.8, 0.24, 9.1], "160 to 180": [7.0, 0.019, 0.9, 0.12, 2.3], "180 to 200": [0.3, 0.001, 0.0, 0.03, 0.0]}}, "notes_on_the_results": {"remarks": ["3 of the 6 melts showed Bragg peaks at first, and ended amorphous only when cooled again, faster.", "1 of the 6 melts ended with crystallites or stacked layers, and is left out."]}, "run_times": ["r²SCAN+rVV10 relaxation, perturbation theory and Allen–Feldman sums in our DFT code, 4 runs (97 to 104 atoms): 2,322 to 3,959 s each on 16 vCPUs (AMD EPYC).", "r²SCAN+rVV10 relaxation, perturbation theory with a field and Allen–Feldman sums in our DFT code, 2 runs (97 atoms): 3,159 to 3,551 s each on 16 vCPUs (AMD EPYC)."]}